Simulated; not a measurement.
{"formula": "CuGaRhO4", "space_group": "Imma", "property": "magnetic ground state among collinear orders", "method": {"name": "r²SCAN", "program": "dft", "known_error": "On oxides and halides that come out as metals without a U in our tests, it told rightly whether a magnet has a net moment or is an antiferromagnet in 25 of 44, and gave moments to 32 of 38 that have no magnetic order. Its competing phases and elements may have used any of our builds. Put on one zero, their energies agreed within 0.13 meV per atom in nine of ten, but about one magnetic run in fifty ended in another state."}, "notes": ["The moments are spins alone, and a site's is that within a sphere whose radius is about 0.4 of its atom's shortest bond.", "A label such as O1 counts that element's sites, in the structure's order.", "r²SCAN binds monovalent Cu in oxides too weakly against divalent Cu and the metal, by about 0.1 eV for each Cu atom in our test against measurement. So it makes Cu₂O unstable against CuO and Cu, though the real one is stable.", "Without a U, r²SCAN can turn an insulating oxide or halide with moments into a metal.", "r²SCAN can give a metal moments that are too large, or that the real one lacks, and can choose the wrong order."], "caution": "Some of these results are doubtful; see the notes after them.", "values": {"magnetic_order": "ferromagnetic", "kind_of_order_is_decided_in_this_method": true, "net_moment_μB_per_formula_unit": 1.0, "magnetisation_T": 0.16, "site_moments_μB": {"Cu": 0.5, "Rh": 0.19, "O1": 0.05, "O2": 0.08}, "spin_polarisation_at_fermi_level_percent": -100, "whole_band_gap_of_the_insulating_spin_eV": 1.8, "list_of_orders": [{"order": "parallel spins", "energy_meV_per_magnetic_atom": 0}, {"order": "spins opposed in half of the Cu–Cu pairs at 3.61 Å and all at 3.68 Å (no moment on Rh)", "energy_meV_per_magnetic_atom": 19.6}, {"order": "spins opposed in all of the Cu–Cu pairs at 3.61 Å and none at 3.68 Å (0.1 μB on Rh)", "energy_meV_per_magnetic_atom": 21}, {"order": "spins opposed in half of the Cu–Cu pairs at 3.61 Å and half at 3.68 Å (no moment on Rh)", "energy_meV_per_magnetic_atom": 27}]}, "structure": {"cell": {"a": 5.809, "b": 5.954, "c": 8.605}, "sites": [["Cu", "4e", 0, 0.25, 0.6257], ["Ga", "4c", 0.25, 0.25, 0.25], ["Rh", "4a", 0, 0, 0], ["O", "8h", 0, 0.0245, 0.2361], ["O", "8i", 0.2359, 0.25, 0.0178]], "relaxed_in": "r²SCAN", "starting_structure": "a calculated one from the Alexandria database"}, "ground_state": {"method": "r²SCAN", "program": "dft", "energy_above_hull_meV_per_atom": 35}, "notes_on_the_results": {"notes": ["By their coarse meshes of k-points, the list's energies can be several meV off.", "The polarisation is averaged over about 0.1 eV, and is negative since it favours the minority spin.", "This is the lowest state found from 12 collinear starts. The list's distances and energies, per Cu, are from rougher runs with fewer k-points, on the structure relaxed from parallel spins. With the two compared states relaxed and with the full k-points, the best other state (spins opposed in all of the pairs at 3.61 Å and none at 3.68 Å) lies 12.0 meV per Cu higher. The list leaves out further states, from +32 up.", "It is a half-metal, with its gap in the majority spin."]}}